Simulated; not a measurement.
{"formula": "Tb3Cu3Sb4", "space_group": "I-43d", "property": "infrared spectrum", "method": {"name": "r²SCAN, from the harmonic vibrations at Γ and the Born charges", "program": "our DFT code", "known_error": "In our tests of r²SCAN on 200 measured infrared and Raman lines of 41 crystals, half of the frequencies were within 1.6% and nine in ten within 7%, soft ones worst, but no intensity was compared with a measurement; none of those tests used our PAW files with 4f in the core."}, "notes": ["By symmetry, the optical modes are A1 + 4E, seen in Raman spectra alone; 8T2, seen in both Raman and infrared spectra; and 3A2 + 7T1, seen in neither.", "Only a few kinds of bond are examined in naming a mode's motion, so it may also stretch others.", "The lines are at their harmonic, transverse frequencies. Stability away from Γ wasn't calculated. Intensities are areas, averaged over directions and for a mole of the formula as it's written. A relative one has the largest as 100, and is null where symmetry forbids the line. Only the main shares of the kinetic energy are given.", "The values leave out spin–orbit coupling.", "The remaining notes are on the crystal's structure and ground state.", "Tb is calculated as trivalent, with its 4f electrons held in the core, so their moment and levels are left out. Its PAW file is pslibrary's, regenerated with an added f projector that was set by agreement with VASP.", "With spin–orbit coupling a gap in r²SCAN is usually too narrow, so it needn't be nearer the real one than the gap without.", "The ground state's values with spin–orbit coupling are our DFT code's without it, plus the changes that VASP finds in r²SCAN, since our DFT code can't add it with our PAW files that hold 4f electrons in the core."], "caution": "The crystal's structure or ground state is in some doubt; see the notes after the results.", "structure": {"cell": {"a": 9.564}, "sites": [["Tb", "12a", 0.375, 0, 0.25], ["Cu", "12b", 0.875, 0, 0.25], ["Sb", "16c", 0.0787, 0.0787, 0.0787]], "relaxed_in": "r²SCAN", "starting_structure": "a calculated one from the Materials Project"}, "values": {"infrared_active_lines": 8, "strongest_line_cm-1": 126, "its_intensity_km_per_mol": 949, "total_intensity_km_per_mol": 1225, "highest_polar_longitudinal_frequency_cm-1": 201, "lines": [{"frequency_cm-1": 65, "symmetry": "A2", "relative_intensity": null, "raman_active": false, "kinetic_energy": "Tb 79%, Sb 16%"}, {"frequency_cm-1": 68, "symmetry": "E", "relative_intensity": null, "raman_active": true, "kinetic_energy": "Tb 96%"}, {"frequency_cm-1": 72, "symmetry": "T2", "relative_intensity": 17, "raman_active": true, "kinetic_energy": "Tb 77%, Cu 15%"}, {"frequency_cm-1": 85, "symmetry": "T1", "relative_intensity": null, "raman_active": false, "kinetic_energy": "Tb 75%"}, {"frequency_cm-1": 93, "symmetry": "T1", "relative_intensity": null, "raman_active": false, "kinetic_energy": "Tb 65%, Sb 32%"}, {"frequency_cm-1": 96, "symmetry": "T2", "relative_intensity": 0, "raman_active": true, "kinetic_energy": "Tb 75%, Sb 19%"}, {"frequency_cm-1": 103, "symmetry": "A1", "relative_intensity": null, "raman_active": true, "kinetic_energy": "Sb 100%"}, {"frequency_cm-1": 103, "symmetry": "E", "relative_intensity": null, "raman_active": true, "kinetic_energy": "Sb 66%, Cu 32%"}, {"frequency_cm-1": 104, "symmetry": "T1", "relative_intensity": null, "raman_active": false, "kinetic_energy": "Sb 70%, Cu 26%"}, {"frequency_cm-1": 105, "symmetry": "T2", "relative_intensity": 3, "raman_active": true, "kinetic_energy": "Sb 60%, Cu 30%"}, {"frequency_cm-1": 108, "symmetry": "T2", "relative_intensity": 1, "raman_active": true, "kinetic_energy": "Sb 66%, Tb 23%"}, {"frequency_cm-1": 126, "symmetry": "T2", "relative_intensity": 100, "raman_active": true, "kinetic_energy": "Tb 54%, Sb 37%"}, {"frequency_cm-1": 127, "symmetry": "T1", "relative_intensity": null, "raman_active": false, "kinetic_energy": "Sb 64%, Cu 27%"}, {"frequency_cm-1": 132, "symmetry": "A2", "relative_intensity": null, "raman_active": false, "kinetic_energy": "Sb 78%, Tb 19%"}, {"frequency_cm-1": 144, "symmetry": "T1", "relative_intensity": null, "raman_active": false, "kinetic_energy": "Sb 56%, Tb 34%"}, {"frequency_cm-1": 150, "symmetry": "E", "relative_intensity": null, "raman_active": true, "kinetic_energy": "Sb 98%"}, {"frequency_cm-1": 164, "symmetry": "T2", "relative_intensity": 1, "raman_active": true, "kinetic_energy": "Cu 78%", "motion": "stretches Cu–Sb"}, {"frequency_cm-1": 165, "symmetry": "T1", "relative_intensity": null, "raman_active": false, "kinetic_energy": "Cu 66%, Sb 30%", "motion": "stretches Cu–Sb"}, {"frequency_cm-1": 176, "symmetry": "T2", "relative_intensity": 3, "raman_active": true, "kinetic_energy": "Cu 63%, Sb 33%", "motion": "stretches Cu–Sb"}, {"frequency_cm-1": 176, "symmetry": "T1", "relative_intensity": null, "raman_active": false, "kinetic_energy": "Cu 56%, Sb 36%", "motion": "stretches Cu–Sb"}, {"frequency_cm-1": 181, "symmetry": "A2", "relative_intensity": null, "raman_active": false, "kinetic_energy": "Cu 92%", "motion": "stretches Cu–Sb"}, {"frequency_cm-1": 201, "symmetry": "T2", "relative_intensity": 3, "raman_active": true, "kinetic_energy": "Cu 71%, Sb 26%", "motion": "stretches Cu–Sb"}, {"frequency_cm-1": 205, "symmetry": "E", "relative_intensity": null, "raman_active": true, "kinetic_energy": "Cu 67%, Sb 33%", "motion": "stretches Cu–Sb"}]}, "ground_state": {"method": "r²SCAN", "program": "our DFT code", "energy_above_hull_meV_per_atom": 0, "magnetic_order_without_4f_moments": "none"}, "notes_on_the_results": {"notes": ["The Born charges, as means over directions and each element's atoms, are 3.51 for Tb, −0.70 for Cu and −2.11 for Sb. A line's dipole needn't follow from the mean Born charges, since their principal values run from −0.87 to −0.37 for Cu. A flat surface's strongest phonon polariton, at which the permittivity is −1, lies at 138 cm⁻¹.", "The remaining notes are on the crystal's structure and ground state.", "The ground state's band edges weren't searched for again with spin–orbit coupling, so its gap with that may be too wide.", "Without spin–orbit coupling, a narrow gap in r²SCAN of a compound of Sb, Te, Hg or Tl can be too wide as well as too narrow."]}, "run_times": {"this_property": ["Our DFT code, r²SCAN DFPT Γ-point phonons, permittivity and Born charges with their ground state (20 atoms, 5×5×5 k-mesh): 63 min on 16 vCPUs (Intel Xeon)."]}}